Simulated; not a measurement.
{"material": "amorphous Si₈₆B₁₄ oxynitride with 79% N", "nominal_atomic_percent": {"B": 5.87, "N": 45.86, "O": 12.19, "Si": 36.08}, "how_its_cells_were_made": "The learned potential PET-MAD-S 1.6 cooled 6 melts of about 99 atoms (starting temperature 4000 to 4200 K) at 110 to 120 K/ps, with its pressure corrected to DFT's, to 45% of their starting temperature, and then to 300 K in a few ps. VASP, in r²SCAN+rVV10 without spin, then relaxed each glass's atoms and volume at 0 K. Springs kept the hot anions from pairing. So fast a quench leaves more disorder than a real glass has, and the composition may really crystallise or unmix.", "caution": "Some of these results are doubtful; see the notes after them.", "cell": "Number 1 of 6. One cell's values scatter about the glass's.", "atoms_in_the_cell": {"B": 6, "N": 46, "O": 12, "Si": 36}, "structure": {"method": "A learned potential's quench, last relaxed in r²SCAN+rVV10 by our DFT code.", "cubic_cell_side_angstrom": 10.354, "positions_angstrom": {"B": [[1.87, 10.0, 8.93], [4.99, 6.45, 3.04], [6.63, 9.75, 2.93], [9.49, 5.9, 8.35], [6.09, 5.05, 4.64], [3.01, 2.76, 3.89]], "N": [[6.28, 4.28, 5.87], [6.04, 3.2, 1.44], [2.13, 3.73, 3.33], [4.98, 8.38, 10.23], [1.92, 8.52, 9.09], [9.15, 10.23, 1.11], [6.19, 3.96, 8.9], [7.33, 9.1, 8.44], [4.3, 5.77, 10.24], [1.74, 6.51, 0.66], [8.62, 2.73, 5.53], [6.54, 6.75, 8.52], [1.96, 5.57, 8.76], [0.38, 2.87, 7.07], [5.63, 9.03, 3.63], [5.88, 6.14, 1.96], [1.41, 9.2, 1.37], [7.03, 1.3, 9.89], [3.37, 8.05, 4.96], [2.69, 2.07, 5.11], [3.29, 0.03, 8.78], [7.86, 9.06, 3.35], [0.2, 9.73, 3.54], [7.98, 7.24, 5.71], [9.78, 6.64, 9.46], [7.02, 4.47, 3.65], [8.98, 1.21, 7.99], [9.37, 5.39, 7.13], [1.48, 6.56, 3.42], [3.96, 7.38, 2.44], [6.53, 0.61, 2.15], [4.42, 5.17, 7.57], [6.91, 0.83, 6.8], [1.25, 1.39, 1.7], [0.22, 7.83, 5.45], [6.08, 1.91, 4.46], [10.15, 5.02, 4.86], [4.27, 0.0, 5.94], [3.01, 10.18, 3.5], [5.99, 8.39, 6.05], [4.79, 2.25, 7.17], [0.23, 4.17, 1.94], [8.22, 5.05, 0.92], [0.8, 0.56, 9.33], [1.44, 10.24, 6.05], [9.73, 7.51, 1.84]], "O": [[9.06, 10.21, 5.64], [3.99, 2.3, 2.97], [5.12, 5.97, 4.33], [2.46, 4.25, 6.23], [4.1, 8.06, 7.67], [2.09, 6.58, 6.44], [8.57, 2.42, 1.53], [4.46, 2.13, 9.87], [9.98, 3.1, 9.81], [2.45, 2.35, 8.09], [2.47, 3.72, 0.54], [7.54, 7.71, 0.49]], "Si": [[6.6, 8.11, 9.59], [5.43, 3.82, 7.27], [5.58, 1.99, 2.75], [10.35, 1.99, 8.58], [1.6, 3.09, 1.79], [9.35, 3.7, 0.89], [2.78, 5.42, 7.28], [7.15, 3.21, 4.82], [1.84, 7.27, 5.01], [6.96, 8.32, 4.65], [0.84, 4.91, 3.44], [7.84, 1.02, 1.06], [6.81, 4.69, 1.94], [0.16, 9.56, 5.26], [9.73, 3.91, 6.15], [7.48, 0.48, 8.42], [9.53, 6.52, 5.66], [8.52, 1.2, 6.35], [1.22, 6.99, 9.44], [0.47, 0.19, 0.61], [8.8, 6.69, 0.66], [5.97, 2.71, 10.1], [1.13, 7.46, 1.92], [4.74, 7.02, 0.97], [3.96, 8.74, 3.5], [3.68, 8.76, 9.06], [3.82, 1.62, 8.49], [5.48, 1.19, 5.98], [2.66, 5.22, 10.31], [2.77, 0.36, 5.19], [2.0, 2.75, 6.55], [4.36, 8.68, 6.2], [7.05, 7.76, 7.18], [9.32, 9.11, 2.48], [5.39, 5.51, 8.92], [1.58, 10.31, 2.67]]}}, "density": {"method": "The volume that VASP's r²SCAN+rVV10 gave after the learned potential's quench.", "known_error": "It was 4% from the measured density (root mean square) in 45 oxide glasses and dense films.", "g_per_cm3": 2.86}, "thermal_conductivity": {"method": "Calculated by the harmonic theory of Allen and Feldman, in r²SCAN+rVV10 without spin, by our plane-wave PAW DFT code. That relaxed the cell's atoms again at its volume, to 0.003 eV/Å, and found its force constants by perturbation theory, at 500 eV and Γ. They were interpolated to 4×4×4 wavevectors, with the long-ranged forces of the Born charges. A mode's diffusivity sums its couplings to the others by the heat flux, and we gave that sum's delta function a Gaussian's standard deviation of 1.9 meV, which is four spacings of the lower half of the modes. The modes have Bose–Einstein statistics, and the structure is frozen at every temperature. Anharmonicity, the long free paths of sound waves, any electrons' heat and a film's interfaces are left out.", "known_error": "It usually reads low, and it failed its check on films. For about 55 bulk oxide glasses at room temperature, it gave a median 0.8 of the measured value, and 0.65 to 1.1 for eight in ten. About a quarter of those were measured as diffusivities, which we multiplied by our own heat capacities. For 19 oxide and nitride films the median was 0.8 too, but that range was 0.5 to 1.6, and it predicted the changes between one laboratory's films no better than assuming none. In–Zn and In–Ga–Zn oxides read 0.45 to 0.75, and no oxide of Hf or Zr could be checked. Other temperatures are nearly unchecked, and the cold values can be much lower still, as Si₃N₄'s was at 100 K.", "cautions": ["Some of these results are doubtful; see the notes after them."], "at_300_k_w_per_m_k": 1.38, "along_x_y_and_z_at_300_k_w_per_m_k": [1.34, 1.41, 1.4], "by_temperature_w_per_m_k": {"100 K": 0.503, "150 K": 0.816, "200 K": 1.06, "250 K": 1.24, "300 K": 1.38, "400 K": 1.57, "500 K": 1.69, "600 K": 1.76}, "notes_on_the_results": {"cautions": ["In this cell, halving or doubling the Gaussian changes the value at 100 K by 15%."]}}, "dielectric_response": {"method": "Perturbation theory in r²SCAN+rVV10 by our DFT code, on a shifted 2×2×2 mesh, with the ions' part from the harmonic modes at Γ. One soft mode can dominate that part in a cell.", "known_error": "These weren't themselves checked against measurements. In 356 oxide cells both constants were a median 2% above those of a method in VASP, whose static constant erred by about 25% against measured oxides. That one was 1.6 to 1.8 times too high for five of nine films with much La or Zr, and only 0.4 to 0.6 of the four highest measured constants, those of Nb₂O₅, SrTa₂O₆, LaLuO₃ and a bismuth borate.", "electronic_dielectric_constant": 3.72, "static_dielectric_constant": 7.1, "mean_born_charges_e": {"B": 2.06, "N": -2.34, "O": -1.98, "Si": 3.3}}, "notes_on_the_results": {"caution": ["In this cell, as last relaxed in r²SCAN+rVV10 by our DFT code, boron has only two neighbours within 2 Å at 1 of 6 sites. The learned potential's fast quench often leaves such atoms, which a real glass needn't have. In r²SCAN+rVV10, cells with them typically have a harmonic mode at 1,800 to 2,100 cm⁻¹, which cells without them lack."]}, "run_times": ["r²SCAN+rVV10 relaxation, perturbation theory with a field and Allen–Feldman sums in our DFT code (100 atoms): 306 s on 16 vCPUs (AMD EPYC)."]}